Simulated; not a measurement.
{"material": "Al0.67Sc0.33N with B on 16.7% of the cation sites, as a (0001) film at +1% biaxial strain", "series": ["Wurtzites with 8 B on cation sites, in a cell of 48 formula units, as a film at +1% strain: the host changes", "Al0.67Sc0.33N with n B on cation sites, in a cell of 48 formula units, as a film at +1% strain: the number n changes", "Al0.67Sc0.33N with 8 B on cation sites, in a cell of 48 formula units, as a film: the strain changes", "Al0.67Sc0.33N with 8 X on cation sites, in a cell of 48 formula units, as a film at +1% strain: the element X changes"], "method": "Plane-wave PAW DFT in our DFT code, with static nuclei, in a neutral periodic cell of 48 formula units, Al24Sc16B8N48. Structures were searched with the learned potential PET-MAD, which also proposed the steps, and relaxed on r²SCAN+rVV10's forces at the k-point (¼, ¼, ¼). Values in r²SCAN, PBEsol and LDA are each relaxed again in that functional, on its own lattice, and HSE06's are single points on the r²SCAN+rVV10 structures. Energies, gaps and charges are taken on four k-points that include Γ, after a search for lower electronic states, which also tries spin in the main method, and in the others if the gap is narrow. A gap is between the last filled and the first empty level there, a defect's included. The smooth cutoff is centred at 570 eV, or 510 eV in HSE06. The film is a bulk cell with no surfaces, whose plane is held at this strain from the same composition's stress-free wurtzite phase (positive is tensile). Its height is free. The cations are in one fixed quasi-random arrangement. Coordinations are Hoppe's effective ones, with their weighted bond lengths. The layered structure is the wurtzite's own cell, relaxed with each column's mean buckling held at zero, so it needn't be a minimum. Two cells' levels are lined up by the mean electrostatic potential at their N atoms. There is no vibrational, surface or interface energy.", "known_errors": ["The checks against measurements give mean differences, for r²SCAN+rVV10 unless another method is named. Our marks were set beforehand. A value's is in brackets, and changes between compositions or stresses have to be within 50% of their size, with 80% going the right way.", "The lattice constant a, against AlScN and GaScN films: 0.8% off on 13 values (mark 1%); the changes are 31% off; 9 of 9 go the right way. This met our marks.", "The ratio c/a, against AlScN, AlBN, GaScN and ZnMgO films: 0.9% off on 20 values (mark 1.5%); the changes are 33% off; 12 of 12 go the right way. This met our marks.", "The HSE06 gap, against AlScN, AlBN, AlYN and ZnMgO films: 12% off on 13 values (mark 10%); the changes are 39% off; 7 of 8 go the right way. This missed our marks.", "The dopant's share past which rock salt is lower than wurtzite, against where it first appears in films: 33% off on 4 values (mark 25%). This missed our marks. It's 49% against 35 to 40% in AlScN, 37% against 58% in ZnMgO, and 19% against 30% in AlCrN.", "Other dopants weren't checked, nor the effects of vacancies or strain.", "VASP's r²SCAN+rVV10 differs by 1% on 7 energies (of 339 meV per formula unit on average).", "In undoped crystals, on 33 energies (of 350 meV per formula unit on average), the differences from the RPA are 3% for r²SCAN+rVV10, 5% for r²SCAN, 9% for PBEsol, 6% for LDA and 4% for HSE06.", "A doped cell's stress-free phases are searched twice, the second time harder. So a lower form may remain.", "Another quasi-random arrangement of the dopants changed 36 energies between phases by 5% on average, and 27 meV per formula unit at most."], "energy_over_the_wurtzite_phase_meV_per_formula_unit": {"layered hexagonal (held flat)": {"r²SCAN+rVV10": 179.3, "r²SCAN": 182.8, "PBEsol": 161.7, "LDA": 163.1, "HSE06": 183.0, "methods_agree_on_the_sign": "yes"}}, "lowest_of_these": {"r²SCAN+rVV10": "wurtzite", "r²SCAN": "wurtzite", "PBEsol": "wurtzite", "LDA": "wurtzite", "HSE06": "wurtzite"}, "changes": {"from": "Al0.67Sc0.33N with B on 16.7% of the cation sites, as a (0001) film at 0% biaxial strain", "the layered hexagonal (held flat) phase's energy over the wurtzite phase's, in meV per formula unit": {"r²SCAN+rVV10": -27.5, "r²SCAN": -25.7, "PBEsol": -30.9, "LDA": -18.1, "HSE06": -26.7, "methods_agree_on_the_sign": "yes"}, "the wurtzite phase's gap, in eV": {"r²SCAN+rVV10": -0.18, "r²SCAN": -0.19, "PBEsol": -0.18, "LDA": -0.19, "HSE06": -0.19, "methods_agree_on_the_sign": "yes"}, "the wurtzite phase's last filled and first empty levels, in eV": {"HSE06": [0.1, -0.1]}}, "phases": {"wurtzite": {"search": "PET-MAD relaxed 25 starts, of which 25 kept this phase, and r²SCAN+rVV10 refined 2.", "r²SCAN+rVV10": {"a_A": 3.25, "c_A": 4.812, "c_over_a": 1.48, "mean_u": 0.41, "least_and_most_buckling_of_a_column_A": [-0.12, 0.78], "volume_per_cation_site_A3": 22.01, "by_element": {"Al": {"coordination": 3.9, "bond_A": 1.899, "bader_charge_e": 2.49}, "Sc": {"coordination": 4.2, "bond_A": 2.104, "bader_charge_e": 1.9}, "B": {"coordination": 2.9, "bond_A": 1.504, "bader_charge_e": 2.25}, "N": {"coordination": 2.7, "bond_A": 1.765, "bader_charge_e": -2.25}}, "mean_stress_in_the_plane_GPa": 1.1}, "r²SCAN": {"a_A": 3.253, "c_A": 4.833}, "PBEsol": {"a_A": 3.255, "c_A": 4.783}, "LDA": {"a_A": 3.231, "c_A": 4.725}, "gap_eV": {"r²SCAN+rVV10": 2.35, "r²SCAN": 2.32, "PBEsol": 2.04, "LDA": 2.01, "HSE06": 3.2}}, "layered hexagonal (held flat)": {"r²SCAN+rVV10": {"a_A": 3.25, "c_A": 4.69, "c_over_a": 1.443, "mean_u": 0.5, "least_and_most_buckling_of_a_column_A": [0.0, 0.0], "volume_per_cation_site_A3": 21.45, "by_element": {"Al": {"coordination": 3.6, "bond_A": 1.887, "bader_charge_e": 2.5}, "Sc": {"coordination": 4.3, "bond_A": 2.09, "bader_charge_e": 1.88}, "B": {"coordination": 2.6, "bond_A": 1.449, "bader_charge_e": 2.24}, "N": {"coordination": 2.5, "bond_A": 1.736, "bader_charge_e": -2.25}}, "mean_stress_in_the_plane_GPa": -4.7}, "r²SCAN": {"a_A": 3.253, "c_A": 4.722}, "PBEsol": {"a_A": 3.255, "c_A": 4.639}, "LDA": {"a_A": 3.231, "c_A": 4.579}, "gap_eV": {"r²SCAN+rVV10": 1.94, "r²SCAN": 1.99, "PBEsol": 1.5, "LDA": 1.42, "HSE06": 2.76}, "last_filled_and_first_empty_levels'_shifts_from_the_wurtzite_phase_eV": {"HSE06": [0.41, -0.02]}}}, "r²SCAN+rVV10_structure_of_the_wurtzite_phase": {"cell_A": [[9.751, 0.0, 0.0], [0.0, 11.259, 0.0], [0.0, 0.0, 9.623]], "fractional_positions": {"Al": "0.0037 0.0095 0.0026; 0.1772 0.2435 0.0094; 0.0086 0.1694 0.2591; 0.9944 0.0209 0.5109; 0.9985 0.1824 0.7526; 0.1575 0.9261 0.2587; 0.9837 0.4928 0.5171; 0.9969 0.6614 0.7275; 0.1653 0.9259 0.7541; 0.3431 0.1699 0.2747; 0.5114 0.4123 0.2552; 0.5228 0.2502 0.5040; 0.3374 0.5003 0.0202; 0.4993 0.7479 0.0054; 0.5279 0.9188 0.2680; 0.5236 0.7423 0.5218; 0.5090 0.9107 0.7478; 0.8423 0.2383 0.9964; 0.6797 0.1657 0.2650; 0.8337 0.2624 0.5028; 0.6792 0.1593 0.7331; 0.8440 0.9244 0.2730; 0.6876 0.4870 0.5158; 0.8433 0.9193 0.7383", "Sc": "0.1517 0.4184 0.2239; 0.0061 0.4834 0.9308; 0.1518 0.7529 0.9979; 0.1318 0.7555 0.4873; 0.3431 0.0049 0.0000; 0.5136 0.2574 0.9839; 0.3486 0.9902 0.4861; 0.3271 0.1759 0.7104; 0.5122 0.4257 0.7374; 0.3399 0.6801 0.2505; 0.3269 0.4868 0.4742; 0.3203 0.6595 0.7390; 0.6813 0.9944 0.9987; 0.8309 0.4271 0.2148; 0.8322 0.7428 0.9829; 0.6954 0.6716 0.2676", "B": "0.1049 0.2828 0.5179; 0.1668 0.4188 0.6971; 0.9950 0.6838 0.2156; 0.6876 0.9569 0.5275; 0.7934 0.3796 0.7778; 0.6120 0.5284 0.0113; 0.8047 0.6897 0.5693; 0.6525 0.6928 0.7843", "N": "0.9994 0.0080 0.2033; 0.1777 0.2282 0.2032; 0.0090 0.1884 0.4596; 0.1318 0.3981 0.4460; 0.0056 0.0160 0.7024; 0.1396 0.2823 0.6693; 0.0123 0.1712 0.9457; 0.1838 0.4083 0.9999; 0.9875 0.5538 0.1990; 0.1345 0.7516 0.2301; 0.9458 0.6590 0.5324; 0.1444 0.9317 0.4514; 0.0450 0.4940 0.7090; 0.1518 0.7643 0.7096; 0.9960 0.6618 0.9192; 0.1621 0.9296 0.9527; 0.3470 0.9916 0.2345; 0.5100 0.2482 0.2066; 0.3598 0.1697 0.4699; 0.5230 0.4171 0.4562; 0.3410 0.9844 0.7049; 0.5200 0.2479 0.7059; 0.3320 0.1760 0.9324; 0.5072 0.4469 0.9564; 0.3450 0.4967 0.2300; 0.5241 0.7628 0.2006; 0.3447 0.6805 0.4749; 0.5550 0.9034 0.4670; 0.3047 0.4729 0.6909; 0.5243 0.7354 0.7181; 0.3353 0.6634 0.9776; 0.5102 0.9012 0.9408; 0.6811 0.0025 0.2110; 0.8448 0.2411 0.1916; 0.6822 0.1807 0.4544; 0.8364 0.4185 0.4335; 0.6745 0.9906 0.6828; 0.8338 0.2607 0.7023; 0.6852 0.1608 0.9308; 0.8266 0.3905 0.9272; 0.6467 0.5122 0.1620; 0.8700 0.7624 0.2035; 0.6847 0.6548 0.4838; 0.8256 0.9431 0.4689; 0.7115 0.4658 0.7026; 0.7900 0.7355 0.7185; 0.6451 0.6477 0.9356; 0.8581 0.9179 0.9320"}}, "run_times": ["one phase's search with PET-MAD, and its r²SCAN+rVV10 relaxations in our DFT code, 2 runs (96 atoms): 191 to 359 s each on 8 vCPUs (AMD EPYC).", "one phase's r²SCAN+rVV10 relaxations in our DFT code as a clamped film, with starts and steps from PET-MAD (96 atoms): 321 s on 8 vCPUs (AMD EPYC).", "one route's r²SCAN+rVV10 relaxations and elastic bands in our DFT code, with starts and steps from PET-MAD (96 atoms): 747 s on 8 vCPUs (AMD EPYC).", "r²SCAN+rVV10 single points in our DFT code, with a search for lower electronic states and Bader charges (96 atoms): 744 s on 8 vCPUs (Intel Xeon).", "the phases, bands and saddle relaxed again in r²SCAN, in our DFT code, with steps from PET-MAD (96 atoms): 564 s on 8 vCPUs (AMD EPYC).", "r²SCAN single points in our DFT code, with a search for lower electronic states (96 atoms): 226 s on 8 vCPUs (Intel Xeon).", "the phases, bands and saddle relaxed again in PBEsol, in our DFT code, with steps from PET-MAD (96 atoms): 750 s on 8 vCPUs (AMD EPYC).", "PBEsol single points in our DFT code, with a search for lower electronic states (96 atoms): 72 s on 8 vCPUs (Intel Xeon).", "the phases, bands and saddle relaxed again in LDA, in our DFT code, with steps from PET-MAD (96 atoms): 729 s on 8 vCPUs (AMD EPYC).", "LDA single points in our DFT code, with a search for lower electronic states (96 atoms): 66 s on 8 vCPUs (Intel Xeon).", "HSE06 single points in our DFT code, with a search for lower electronic states (96 atoms): 28 s on one H100."]}